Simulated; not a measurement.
{"formula": "Sr4GaP4", "space_group": "P4_2/nmc", "property": "plasma frequency and Fermi velocity", "method": {"name": "r²SCAN+rVV10", "program": "The DFT code and BoltzTraP2 26.3.1", "known_error": "In our tests on 28 metals, its plasma frequencies missed the measured ones by 13% in the median and were mostly too high, most of all in the magnets Fe and FeSn, at 1.7 and 2.6 times the measured."}, "notes": ["BoltzTraP2 interpolated the bands from 125 irreducible k-points. The sums over the Fermi surface are at 300 K, without spin–orbit coupling. The plasma frequency is Drude's, unscreened. All electrons are taken to have one mean free path λ, which isn't calculated. Correlations that make electrons heavier are left out."], "values": {"plasma_frequency_eV": 1.77, "rms_fermi_velocity_1e5_m_per_s": 2.38, "resistivity_times_mean_free_path_1e-16_ohm_m2": 39.8, "lowest_plasma_frequency_eV": 1.67, "highest_plasma_frequency_eV": 1.81, "resistivity_times_mean_free_path_along_best_axis_1e-16_ohm_m2": 37.3, "resistivity_times_mean_free_path_along_worst_axis_1e-16_ohm_m2": 46.0}, "structure": {"origin_choice": 2, "cell": {"a": 8.738, "c": 6.37}, "sites": [["Sr", "8g", 0.25, 0.0179, 0.5608], ["Ga", "2a", 0.75, 0.25, 0.75], ["P", "8g", 0.25, 0.5195, 0.0455]], "relaxed_in": "r²SCAN+rVV10", "starting_structure": "a calculated one from the Alexandria database"}, "ground_state": {"method": "r²SCAN+rVV10", "program": "dft", "energy_above_hull_meV_per_atom": 77, "magnetic_order": "none"}, "notes_on_the_results": {"notes": ["The plasma frequency is 1.81 eV in the ab plane and 1.67 along c, with a root mean square of 1.77. On their own k-mesh, these sums have 0.57 states per eV and atom at the Fermi level.", "The resistivity times λ is 37.3 × 10⁻¹⁶ Ω m² in the ab plane and 46.0 along c, with a harmonic mean of 39.8."]}, "run_times": {"this_property": ["r²SCAN+rVV10 single point with band energies, 5 runs (18 atoms, 96 k-points): from 14 s (bands at 27 k-points) to 68 s (bands at 320 k-points) on 16 vCPUs, summing to 2.7 min.", "BoltzTraP2, band interpolation and Boltzmann transport, 3 runs (18 atoms, 8 bands): from 2 s (27 irreducible k-points) to 3 s (125 irreducible k-points) on 4 vCPUs (AMD EPYC), summing to 7 s.", "Together these used 44 vCPU-minutes."]}}